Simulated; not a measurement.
{"formula": "InAlP2", "space_group": "I-42d", "property": "relaxed structure and ground state", "method": {"name": "rev-vdW-DF2", "program": "VASP 6.6.1", "in_general": "The crystal is relaxed with density functional theory in VASP, a plane-wave PAW code, using rev-vdW-DF2, a nonlocal van der Waals functional, with spin. DFT starts from a learned potential's guess (PET-MAD or PET-OMat) where that lies near the starting structure, and from the starting structure too where the guess goes far. A few collinear magnetic orders are tried wherever a moment survives, and the relaxation keeps the starting symmetry unless such an order lowers it. All this is at 0 K, for perfectly ordered crystals, without zero-point energy, spin–orbit coupling or a Hubbard U. VASP gives the energies, forces and stresses, and our own optimiser moves the atoms and the cell, with the stress corrected for the finite cutoff.", "caveats": ["The real crystal is zinc blende with In and Al at random. This is an ordered model of it, of the chalcopyrite type."]}, "values": {"volume_Å3_per_atom": 23.09, "density_g_per_cm3": 3.66, "formation_energy_eV_per_atom": -0.438, "band_gap_eV": 1.69, "least_direct_gap_eV": 1.69, "magnetic_order": "none"}, "structure": {"cell": {"a": 5.704, "c": 11.356}, "sites": [["In", "4a", 0, 0, 0], ["Al", "4b", 0, 0, 0.5], ["P", "8d", 0.2779, 0.25, 0.125]], "relaxed_in": "rev-vdW-DF2", "starting_structure": "a calculated one from the Alexandria database", "before_relaxation": {"space_group": "I-42d", "cell": {"a": 5.725, "c": 11.394}, "sites": [["In", "4a", 0, 0, 0], ["Al", "4b", 0, 0, 0.5], ["P", "8d", 0.2781, 0.25, 0.125]]}}, "notes_on_the_results": {"notes": ["Relaxed InAlP₂: space group I-42d, 8 atoms in the primitive cell, 23.09 Å³ per atom, 3.66 g/cm³", "Neighbours: In has 4 P at 2.56 Å [InP₄ tetrahedron]. Al has 4 P at 2.38 Å [AlP₄ tetrahedron]. P has 2 Al at 2.38 Å and 2 In at 2.56 Å.", "Formation energy: −0.438 eV per atom, from tetragonal In (space group I4/mmm), fcc Al (space group Fm-3m) and black P (space group Cmce; measured enthalpies usually start from red P or else from white P, which lies higher).", "Magnetism: no moments survive from a start with parallel spins.", "Band gap (rev-vdW-DF2): 1.69 eV, direct, at Γ."]}, "run_times": {"this_calculation": ["The learned potential PET-MAD, first guess at the structure, which DFT may not use (8 atoms): 18 s on 4 vCPUs (Intel Xeon).", "VASP, rev-vdW-DF2 single point, 2 runs (8 atoms): 32 s (147 k-points) and 35 s (32 k-points, spin-polarised, light settings) on 16 vCPUs.", "The learned potential PET-OMat, finite-difference Hessian to precondition DFT's relaxation (8 atoms): 8 s on 4 vCPUs (AMD EPYC).", "VASP, rev-vdW-DF2 relaxation (8 atoms, 32 k-points, 3 steps): 68 s on 16 vCPUs (Intel Xeon).", "VASP, rev-vdW-DF2 single point with band energies (8 atoms, 75 k-points, bands at 54 k-points): 77 s on 16 vCPUs (Intel Xeon).", "Together these used 58 vCPU-minutes."]}}